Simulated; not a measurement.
{"formula": "GaAlO2", "space_group": "R-3m", "property": "lattice thermal conductivity", "of": {"temperature_K": 300}, "method": {"name": "the phonons' Boltzmann equation with three-phonon, four-phonon and isotope scattering but none by electrons, and wave-like tunnelling between branches, on forces from r²SCAN", "program": "The DFT code, phono3py 4.13 and FourPhonon 1.3, with our own scripts for the force constants", "known_error": "In our test of r²SCAN near 300 K on 44 crystals that are bonded in three dimensions, it lay typically 13% above single crystals' measured values and 50% above polycrystals', and one in ten was off by a factor of 2. None of those was a metal or a magnet, or held hydrogen."}, "notes": ["The crystal is taken as perfectly ordered, and any mixing of its elements on one kind of site, as in a solid solution, would usually lower the conductivity, and greatly if their masses differ widely.", "The conductivity is a mean over directions, for the perfect lattice as it is at 0 K, whether or not that survives to this temperature.", "The force constants were fitted to the forces in 108 randomly displaced supercells, without the long-range forces of Born charges, which need a gap.", "In r²SCAN the crystal has no gap, or one of under 0.1 eV. Heat that electrons carry, which is most of a good metal's, is left out, and so is their scattering of phonons. In our test, InAs, InSb and black phosphorus, whose calculated gaps are under 0.1 eV, came within 13% of their measured conductivities. Cu, TiC and θ-TaN came within 15% of the lattice's part in published calculations that have that scattering, but W was 4 times as high. Al was about 2 to 3.5 times as high as published even without it. TiN, HfN, TaC and NbC, which were checked for their high values, were 4 to 9 times as high as published lattice parts.", "The strongest bonds set the cubic forces' share, which says little of a loosely held atom.", "The carriers' medians are weighted by the heat that each mode carries, and that of the free path needn't be the product of the other two. These medians follow whichever modes still carry the heat, so more scattering can raise them.", "The carriers' speed along a direction is only its part that way, and the figures that name no direction are of the mean.", "Branches are counted from the lowest at each wavevector.", "The phonons' mesh has 3,969 wavevectors, and a listed mode's share of the heat is that of all its equivalent wavevectors together. The modes nearest Γ also stand for the longer waves that the mesh misses, so their shares, and those of the lowest frequencies, depend on the mesh.", "The grains' walls are taken to scatter every phonon. The values by axis within one grain have the bulk crystal's tunnelling.", "The heat capacity and the diffusivity too are the vibrations' alone.", "The supercells' electrons are smeared by 0.2 eV, which weakens any anomaly that comes from the Fermi surface.", "Wavevectors q are in the reciprocal axes of the conventional cell."], "caution": "Some of these results are doubtful; see the notes after them.", "values": {"conductivity_W_per_m_K": 38, "conductivity_by_axis_W_per_m_K": {"a": 46, "b": 46, "c": 22}, "isotopically_pure_conductivity_W_per_m_K": 38, "conductivity_in_100_nm_grains_W_per_m_K": 23, "conductivity_by_axis_within_one_100_nm_grain_W_per_m_K": {"a": 31, "b": 31, "c": 7.0}, "frequency_below_which_heat_is_carried_in_100_nm_grains_cm-1": {"50%": 250, "90%": 491}, "percent_of_heat_by_the_lowest_three_branches_in_100_nm_grains": 26, "lattice_thermal_diffusivity_mm2_per_s": 13, "isochoric_heat_capacity_MJ_per_m3_K": 2.88, "heat_carriers": {"median_free_path_nm": 39, "median_speed_km_per_s": 4.8, "median_lifetime_ps": 7.8, "percent_of_heat_capacity_that_carries_half_the_heat": 3.4}, "heat_carriers_along_the_best_direction": {"median_speed_km_per_s": 3.9, "median_lifetime_ps": 6.7, "percent_of_heat_capacity_that_carries_half_the_heat": 2.5}, "heat_carriers_along_the_worst_direction": {"median_speed_km_per_s": 4.1, "median_lifetime_ps": 46, "percent_of_heat_capacity_that_carries_half_the_heat": 0.05}, "frequency_below_which_heat_is_carried_cm-1": {"50%": 187, "90%": 418}, "percent_of_heat_by_frequency_cm-1": {"0 to 100": 31, "100 to 200": 22, "200 to 300": 17, "300 to 400": 17, "400 to 500": 8, "500 to 600": 4, "over 600": 1}, "percent_of_heat_by_branch": {"1": 14, "2": 14, "3": 14, "4": 14, "5": 25, "6": 12, "7 to 12": 8}, "modes_that_carry_the_most_heat": [{"branch": 1, "at": "q = (1/21, 0, 0)", "equivalent_wavevectors": 6, "frequency_cm-1": 29, "speed_km_per_s": 4.3, "lifetime_ps": 370, "percent_of_heat": 5.2}, {"branch": 1, "at": "q = (0, 0, 1/3)", "equivalent_wavevectors": 2, "frequency_cm-1": 26, "speed_km_per_s": 4.1, "lifetime_ps": 710, "percent_of_heat": 3.0}, {"branch": 2, "at": "q = (0, 0, 1/3)", "equivalent_wavevectors": 2, "frequency_cm-1": 26, "speed_km_per_s": 4.1, "lifetime_ps": 710, "percent_of_heat": 3.0}, {"branch": 3, "at": "q = (1/21, 0, 1/3)", "equivalent_wavevectors": 6, "frequency_cm-1": 68, "speed_km_per_s": 7.5, "lifetime_ps": 46, "percent_of_heat": 1.6}, {"branch": 3, "at": "q = (0, 0, 1/3)", "equivalent_wavevectors": 2, "frequency_cm-1": 58, "speed_km_per_s": 9.5, "lifetime_ps": 70, "percent_of_heat": 1.6}, {"branch": 2, "at": "q = (1/21, 0, 0)", "equivalent_wavevectors": 6, "frequency_cm-1": 32, "speed_km_per_s": 4.5, "lifetime_ps": 99, "percent_of_heat": 1.5}, {"branch": 3, "at": "q = (0, 1/21, 1/3)", "equivalent_wavevectors": 6, "frequency_cm-1": 67, "speed_km_per_s": 7.6, "lifetime_ps": 36, "percent_of_heat": 1.3}, {"branch": 1, "at": "q = (0, 1/21, 1/3)", "equivalent_wavevectors": 6, "frequency_cm-1": 41, "speed_km_per_s": 4.2, "lifetime_ps": 110, "percent_of_heat": 1.2}], "heat_capacity_weighted_anharmonic_linewidth_percent_of_frequency": 1.1, "cubic_forces_at_classical_thermal_displacements_percent_of_harmonic": 13, "four_phonon_percent_of_heat_carrying_phonons_scattering": 15, "tunnelling_percent_of_conductivity": 0}, "structure": {"cell": {"a": 2.801, "c": 18.183}, "sites": [["Ga", "3a", 0, 0, 0], ["Al", "3b", 0, 0, 0.5], ["O", "6c", 0, 0, 0.1128]], "relaxed_in": "r²SCAN", "starting_structure": "a calculated one from the Alexandria database"}, "ground_state": {"method": "r²SCAN", "program": "dft", "energy_above_hull_meV_per_atom": 97, "magnetic_order": "none"}, "notes_on_the_results": {"notes": ["These force constants put the top of the spectrum at 736 cm⁻¹, where frozen waves give 822, so the fit is doubtful.", "The conductivity would be 28% higher without four-phonon scattering, and 2% lower in the relaxation-time approximation.", "Our own correction for the longest sound waves, which phono3py's mesh samples poorly, gives 9% of the conductivity.", "By the fitted force constants, the lowest optical mode at Γ is 119 cm⁻¹, moving the atoms mostly perpendicular to c, with 46% of its kinetic energy on Ga, 28% on Al and 27% on O; and the lowest mode of the waves that double the cell, at q = (0, 0, 3/2), is 79 cm⁻¹, moving the atoms mostly perpendicular to c, with 100% of its kinetic energy on Ga.", "A separate calculation of its harmonic spectrum, by frozen waves, found no imaginary mode at its own wavevectors.", "The remaining notes are on the crystal's structure and ground state.", "The ground state's bands, in r²SCAN, touch or overlap only slightly, and that functional can close a real gap."]}, "run_times": {"this_property": ["Drawing of randomly displaced supercells: 1 s on 4 vCPUs (Intel Xeon).", "r²SCAN single point, 94 runs: from 9 s (20 atoms, 80 k-points) to 70 s (24 atoms, 60 k-points) on 4 vCPUs, summing to 41 min.", "r²SCAN single point, 17 runs: from 5 s (20 atoms, 80 k-points) to 38 s (32 atoms, 60 k-points) on 16 vCPUs, summing to 2.8 min.", "r²SCAN single point (32 atoms, 140 k-points): 3 s on one H100 GPU.", "phono3py and FourPhonon, phonon Boltzmann transport with three-phonon scattering and randomly sampled four-phonon processes, after a fit of force constants to given forces (4 atoms, 3,969 three-phonon q-points): 5.5 min on 16 vCPUs (AMD EPYC).", "Together these used 4.9 vCPU-hours and 3 s of an H100."]}}